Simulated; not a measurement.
{"material": "amorphous Ti₄₂Ta₃₀Ge₂₈ oxide", "family": "optical oxide films and glasses", "design": {"base": "Ti", "second": "Ta", "second_percent": 30, "third": "Ge", "third_percent": 28, "fourth": null, "fourth_percent": 0}, "nominal_atomic_percent": {"Ge": 8.89, "O": 68.25, "Ta": 9.52, "Ti": 13.33}, "method": "The learned potential PET-MAD-S 1.6 cooled 6 melts of about 102 atoms (starting temperature 3700 to 4500 K) at 82 to 99 K/ps, with its pressure corrected to DFT's, to 45% of their starting temperature, and then to 300 K in a few ps. r²SCAN+rVV10 then relaxed each glass's atoms and volume at 0 K. Springs kept the hot anions from pairing. So fast a quench leaves more disorder than a real glass has, and the composition may really crystallise or unmix. VASP then calculated the cells in r²SCAN+rVV10 at one k-point, without spin. A cell counts as relaxed if no force is over 0.15 eV/Å. A learned potential proposes how the ions follow a strain or a field, and directions in which it slides are pinned. That can leave one cell's modulus a fifth too high. The moduli are Voigt's averages, an upper bound. Neighbours are counted within 1.32 times the cation's usual distance to its three nearest anions, and their means are over the cations. The mean bond length averages each kind of bond's median. The formation energy is from the elements' crystals and molecules, whose runs had their own cutoff and k-meshes, with no correction. The electrons' responses are plain r²SCAN's. The spectrum is of independent electrons on a finer mesh, with the empty bands raised by HSE06's shift. Tauc's line is fitted where α is 30,000 to 200,000 per cm, and no gap is given where it ends well below the cells' lowest transitions. The index is at 633 nm, from ε∞ in a finite field, with that spectrum's dispersion.", "check_against_measurements": {"summary": "Against measurements on dense films and bulk glasses of oxides and oxynitrides, this method's mean error, and its root-mean-square error in a change, were: density 1% low and 5% (45 cases); Young's modulus 18% low and 21% (29 cases); index 1% high and 3% (34 cases); dielectric constant κ 3% low and 37% (76 cases); Tauc gap 13% low and 23% (31 cases, and 1 with no value). Over amorphous materials of all sorts, they were 1% high and 2% for 50 bond lengths, and 1% high and 13% for 53 coordination numbers. No formation energy or thermal conductivity was compared.", "properties": {"density": {"bar": "met", "least_change_taken_as_resolved": "12%"}, "Young's modulus": {"bar": "missed, with an error in a change of 21% (23% among films), against a bar of 11% and 64% for predicting no change", "least_change_taken_as_resolved": "26%"}, "refractive index": {"bar": "missed, with an error in a change of 4.1% among films, against a bar of 3.5% and 19% for predicting no change", "least_change_taken_as_resolved": "7%"}, "dielectric constant κ": {"bar": "missed, with an error in a change of 37% (45% among films), against a bar of 15% and 90% for predicting no change", "least_change_taken_as_resolved": "57%"}, "Tauc gap": {"bar": "missed, with an error in a change of 23%, against a bar of 9% and 39% for predicting no change", "least_change_taken_as_resolved": "26%"}, "mean bond length": {"bar": "missed, with an error in a change of 2.7% among films, against a bar of 2% and 22% for predicting no change", "least_change_taken_as_resolved": "4%"}, "mean coordination number": {"bar": "missed, with an error in a change of 13% (15% among films), against a bar of 10% and 69% for predicting no change", "least_change_taken_as_resolved": "17%"}}}, "density_g_per_cm3": {"mean": 5.222, "standard_error": 0.086, "cells": 6}, "youngs_modulus_gpa": {"mean": 86.904, "standard_error": 5.645, "cells": 5}, "refractive_index": {"mean": 2.124, "standard_error": 0.013, "cells": 4}, "static_dielectric_constant": {"mean": 17.794, "standard_error": 0.483, "cells": 4}, "tauc_gap_ev": {"mean": 4.4, "standard_error": 0.049, "cells": 4}, "mean_coordination": {"mean": 5.196, "standard_error": 0.057, "cells": 6}, "mean_bond_length_angstrom": {"mean": 1.893, "standard_error": 0.005, "cells": 6}, "formation_energy_ev_per_atom": {"mean": -2.771, "standard_error": 0.004, "cells": 6}, "reuss_lower_bound_on_youngs_modulus_gpa": 72.388, "neighbours": {"Ge": {"O": {"number": 4.315, "median_distance_angstrom": 1.768}}, "O": {"Ge": {"number": 0.559, "median_distance_angstrom": 1.768}, "Ta": {"number": 0.813, "median_distance_angstrom": 1.962}, "Ti": {"number": 1.046, "median_distance_angstrom": 1.906}}, "Ta": {"O": {"number": 5.845, "median_distance_angstrom": 1.962}}, "Ti": {"O": {"number": 5.317, "median_distance_angstrom": 1.906}}}, "spectrum": {"note": "Near and below the gap it includes the defect states that so fast a quench leaves.", "photon_energy_ev": [3.4, 3.9, 4.4, 4.9, 5.4, 5.9, 6.4, 6.9, 7.4], "epsilon_2": [0.0, 0.0, 0.047, 0.89, 3.02, 4.289, 4.816, 4.867, 4.821]}, "notes_on_the_results": {"remarks": ["Cell 3 gave no elastic constants. They came out unstable, which this method's noise can cause.", "HSE06's highest filled and lowest empty levels at Γ, which may be a defect's, lie 4.35, 4.16, 4.44, 4.46 eV apart in the cells. It puts the six levels on each side of the gap 1.22 eV further apart, on average, than r²SCAN does.", "Tauc's line is fitted to the cells' mean r²SCAN spectrum of independent electrons, raised by that much, where α is 30,000 to 200,000 cm⁻¹. α first reaches 10,000 cm⁻¹ at 4.55 eV and 100,000 cm⁻¹ at 5.00 eV.", "The cells' own indices are 2.117, 2.159, 2.095, 2.124, and those cells' mean density is 5.347 g/cm³."]}, "run_times": ["melt and quench on the learned potential PET-MAD-S 1.6 (with VASP's single points, to correct its pressure), 6 runs (97 to 104 atoms): 9,710 to 25,073 s each on 4 vCPUs (AMD EPYC).", "r²SCAN+rVV10 relaxation in VASP, 6 runs (97 to 104 atoms): 878 to 6,551 s each on 16 vCPUs (AMD EPYC, Intel Xeon).", "r²SCAN response to a field in VASP, 4 runs (101 to 104 atoms): 2,247 to 3,206 s each on 16 vCPUs (AMD EPYC).", "r²SCAN+rVV10 force constants in VASP, 4 runs (101 to 104 atoms): 1,187 to 2,050 s each on 16 vCPUs (AMD EPYC).", "r²SCAN+rVV10 elastic constants in VASP, 5 runs (97 to 104 atoms): 1,962 to 2,449 s each on 16 vCPUs (AMD EPYC, Intel Xeon).", "HSE06 levels in VASP, 4 runs (101 to 104 atoms): 313 to 422 s each on 16 vCPUs (AMD EPYC, Intel Xeon).", "r²SCAN optical spectrum in VASP, 4 runs (101 to 104 atoms): 720 to 1,372 s each on 16 vCPUs (AMD EPYC, Intel Xeon).", "r²SCAN+rVV10 elastic constants in VASP, with no result: 1,918 s on 16 vCPUs (Intel Xeon)."]}